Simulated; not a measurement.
{"formula": "Ce2Ge3O9", "space_group": "P-1", "property": "refractive index and optical absorption", "method": {"name": "r²SCAN+U by independent particles, moved to HSE06's gap, without excitons, local fields, phonons or spin–orbit coupling", "program": "dft", "known_error": "We have no test on magnets, and in our tests on 54 other crystals with direct gaps over 1.2 eV, it missed the refractive index measured below the gap by 3% on average."}, "notes": ["Spin–orbit coupling, which is left out, splits a partly filled f shell, and may change the gap and this spectrum markedly.", "The onsets share the error of HSE06's gap. We have no test on such magnets, and in our tests on 44 magnetic insulators of 3d metals HSE06 missed the measured gap by 0.7 eV on average.", "The remaining notes are on the crystal's structure and ground state.", "In our tests on UO₂, CeO₂ and CeF₃, the gap in r²SCAN+U was about 1 to 3 eV too narrow (against the measured gaps in Chen and Kaltsoyannis, J. Phys. Chem. C 126, 11426, 2022; Lukens et al., Chemical Science, 2023; and Itoh et al., Journal of Luminescence, 2009).", "r²SCAN+U can choose the wrong magnetic order, or give one to a crystal that really has none."], "caution": "Some of these results are doubtful; see the notes after them.", "values": {"refractive_index_at_long_wavelengths": 1.9, "electronic_permittivity": 3.6, "refractive_index_at_589_nm": 1.92, "refractive_index_at_589_nm_by_polarisation": {"at 30° from b": 1.9, "at 31° from a": 1.93, "at 18° from c": 1.94}, "birefringence_at_long_wavelengths": 0.048, "birefringence_at_589_nm": 0.049, "abbe_number": 48, "onset_of_direct_absorption_at_1_per_μm_eV": 5.1, "onset_above_band_gap_eV": 2.2, "onset_of_direct_absorption_at_10_per_μm_eV": 6.47, "direct_absorption_at_589_nm_per_μm": 0, "efficiency_of_an_ideal_solar_cell_0.5_μm_thick_by_direct_absorption_percent": 0.8}, "structure": {"cell": {"a": 5.719, "b": 7.712, "c": 8.765, "alpha": 107.81, "beta": 108.37, "gamma": 91.3}, "sites": [["Ce", "2i", 0.1336, 0.1984, 0.2173], ["Ce", "2i", 0.1869, 0.8156, 0.4147], ["Ge", "2i", 0.2384, 0.5141, 0.0028], ["Ge", "2i", 0.3366, 0.4878, 0.66], ["Ge", "2i", 0.4284, 0.0746, 0.8539], ["O", "2i", 0.0092, 0.6752, 0.0458], ["O", "2i", 0.1232, 0.0127, 0.6966], ["O", "2i", 0.1325, 0.5197, 0.7795], ["O", "2i", 0.1722, 0.291, 0.4999], ["O", "2i", 0.2906, 0.9923, 0.9982], ["O", "2i", 0.3533, 0.5371, 0.2338], ["O", "2i", 0.4031, 0.683, 0.6183], ["O", "2i", 0.4179, 0.9688, 0.3035], ["O", "2i", 0.4672, 0.3273, 0.954]], "relaxed_in": "r²SCAN+U (U = 1 eV on Ce)", "starting_structure": "a calculated one from the Materials Project"}, "ground_state": {"method": "r²SCAN+U", "program": "dft", "energy_above_hull_meV_per_atom": 0, "magnetic_order": "ferromagnetic", "kind_of_order_is_decided_in_this_method": false}, "notes_on_the_results": {"notes": ["Every transition is moved up by 1.63 eV, which makes the least direct gap 2.90 eV, as in HSE06. That is also its band gap, to within 0.02 eV.", "The transition across r²SCAN+U's least direct gap, at Γ, is forbidden or nearly so: its Kane energy 2|p|²/m is under 0.01 eV. The first transition at that point whose mean Kane energy is 1 eV or more lies 3.05 eV higher.", "Direct absorption that is under 1 per μm, but can still matter in a thick piece, begins at the least direct gap of 2.90 eV.", "Some polarisation reaches 1 per μm at 3.63 eV, but from 3.87 to 4.11 eV none does, and only at 5.85 eV do they all. The first polarisation lies at 55° from b and the last at 39° from c, 77° apart. In between, the strongest absorption falls back to 0.32 per μm, at 3.94 eV.", "Sunlight (AM1.5G) offers 2.5 mA/cm² above the band gap of 2.89 eV, of which a film 500 nm thick on a mirror, with no reflection at its front, absorbs 0.4. With only the radiative loss of a perfect absorber with that gap, a film's efficiency would be 0.8%. That is as uncertain as the absorption near the edge.", "The shift exceeds the gap that it corrects, so the strength of the absorption near the edge is uncertain. Where that absorption is strong, the index is uncertain too, even at long wavelengths. In a magnet one shift for all transitions is crude, and those within an ion's own shell, which colour many such crystals, are missing. r²SCAN+U misplaces the f levels of Ce, so the transitions from or to them are unreliable.", "A weaker band lies below the main absorption, and the onset at 1 per μm may be either's.", "The remaining notes are on the crystal's structure and ground state.", "The magnetic order is undecided, since the lowest states are too close to rank with confidence."]}, "run_times": {"this_property": ["HSE06 single point with band energies, with its SCF unconverged (28 atoms, 36 k-points, bands at 8 k-points, spin-polarised): 4.2 min on 16 vCPUs (AMD EPYC).", "HSE06 single point with band energies (28 atoms, 36 k-points, bands at 8 k-points, spin-polarised): 55 min on 16 vCPUs (AMD EPYC).", "r²SCAN+U single point with independent-particle optics, 2 runs (28 atoms, 120 k-points, spin-polarised): 4.4 min (1 k-point for the optics, 84 empty bands) and 35 min (126 empty bands, k·p interpolation between the k-points) on 16 vCPUs (AMD EPYC).", "Together these used 26 vCPU-hours."]}}